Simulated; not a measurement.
{"formula": "Cd2GeSiP4", "space_group": "I-4", "property": "point defect", "of": {"defect": "Sm on Cd's site", "site": ["Cd", "2c", 0, 0.5, 0.25]}, "method": {"name": "HSE06 supercell at one k-point, with the atoms held where r²SCAN left them after a search in PBEsol, and corrected for its size, with the 4f electrons of Sm held in the core, as many as Sm³⁺ has", "program": "VASP 6.6.1, with our DFT code for the band gap and the permittivities, and pydefect 0.10.1 for the correction", "known_error": "This sort of defect wasn't checked systematically, but donors' levels deeper than 0.1 eV were 0.3 eV from measured ones on average, and anion vacancies' 0.5 eV; any level at which the 4f shell of Sm gains or loses an electron is missing, and so is any charge that needs one."}, "notes": ["The 4f electrons of Sm are held in the core, so any band edge, level or trapping that they would bring is left out.", "Only the nearest neighbours are listed, so longer bonds may be left out.", "The remaining notes are on the crystal's structure and ground state.", "The gap in r²SCAN is typically 20 to 30% too narrow, by our tests."], "caution": "Some of these results are doubtful; see the notes after them.", "values": {"host_band_gap_eV": 2.08, "stable_charges": [1, 0, -1], "transition_levels": [{"charges": "+1/0", "above_valence_band_eV": 1.8, "below_conduction_band_eV": 0.29}, {"charges": "0/-1", "above_valence_band_eV": 2.0, "below_conduction_band_eV": 0.08}]}, "structure": {"cell": {"a": 5.728, "c": 10.65}, "sites": [["Cd", "2a", 0, 0, 0], ["Cd", "2c", 0, 0.5, 0.25], ["Ge", "2b", 0, 0, 0.5], ["Si", "2d", 0, 0.5, 0.75], ["P", "8g", 0.2101, 0.2561, 0.628]], "relaxed_in": "r²SCAN", "starting_structure": "a calculated one from the Open Quantum Materials Database"}, "ground_state": {"method": "r²SCAN", "program": "our DFT code", "energy_above_hull_meV_per_atom": 0, "magnetic_order": "none"}, "notes_on_the_results": {"notes": ["Charges from +1 to −3 were calculated, in a supercell of 48 atoms whose images lie 10.5 Å apart. There, at one mean-value k-point, away from Γ, VASP relaxed 21 defect structures with PBEsol, and then, with r²SCAN, the best at each charge that the defect held. A relaxation stops, often at its first step in the second functional, once it is predicted to gain under 4 meV more in the first or 8 meV in the second, and that gain is counted. One that runs out of steps may have up to 50 meV left. The size correction (after Kumagai and Oba) uses a static permittivity of 12.5 to 12.8 by axis. Of two sites it is on the one that is lowest at a charge of +1, by 0.04 eV in PBEsol. Its other charges were started only there, and on another site its levels may differ.", "VASP then ran HSE06 on five of the defect's structures and on the perfect cell, with the atoms held. Those are the states that were stable in r²SCAN or might become so, and the hybrid hasn't tested any other charge. The valence-band top is the perfect cell's highest level, moved by r²SCAN's step from its k-point to the true top, and the gap of 2.1 eV is HSE06's by our DFT code.", "As the Fermi level rises through the gap, the defect's charge goes from +1 to 0, then −1. (+1/0) lies 1.80 eV above the valence-band top and 0.29 eV below the conduction-band bottom. (0/−1) lies 2.00 eV above the valence-band top and 0.08 eV below the conduction-band bottom.", "Counting from the valence-band top, the study from r²SCAN's energies, in the same gap, has (+1/0) at 1.72 eV; (0/−1) at 1.89 eV.", "At a charge of +1, it has 4 P at 2.74 Å, where Cd had 4 P at 2.57 Å. At a charge of 0, with one unpaired electron and 49% of the atoms' spin on one Sm, it has 4 P at 2.73 Å, where Cd had 4 P at 2.57 Å, and lies 0.3 Å off the site. At a charge of −1, it has 4 P at 2.68 to 2.81 Å, where Cd had 4 P at 2.57 Å, and lies 0.8 Å off the site.", "The charge 0 is stable by only 0.10 eV, which is within this method's error, so it may not be stable at all. The level (0/−1) lies so near the conduction-band bottom that the charge −1 may not be stable."]}, "run_times": {"this_property": ["Our DFT code, r²SCAN single point (8 atoms, 4×4×4 k-mesh): 10 s on 4 vCPUs (AMD EPYC).", "Our DFT code, HSE06 single point with band energies (8 atoms, 4×4×4 k-mesh, bands at 1 k-point): 28 s on 16 vCPUs (AMD EPYC).", "Our DFT code, r²SCAN single point with band energies (8 atoms, 5×5×5 k-mesh, bands at 4 k-points): 7 s on 4 vCPUs (AMD EPYC).", "Our DFT code, r²SCAN DFPT Γ-point phonons, permittivity and Born charges with their ground state (8 atoms, 5×5×5 k-mesh, further k-points of its own for the field's response): 30 s on 16 vCPUs (AMD EPYC).", "pydefect, finite-size charge corrections, 27 runs: 2 to 4 s each on 4 vCPUs, summing to 68 s.", "Its runs, timed or not, include those on the perfect crystal, and the semilocal search for the defect's structures."]}}